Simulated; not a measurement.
{"formula": "Zn3Te2Se", "space_group": "Cc", "property": "point defect", "of": {"defect": "Nd on Zn's site", "site": ["Zn", "4a", 0, 0.0751, 0]}, "method": {"name": "r²SCAN+rVV10 supercell at one k-point, searched from several starting structures in PBEsol, corrected for its size, and set against HSE06's band edges, with the 4f electrons of Nd held in the core, as many as Nd³⁺ has", "program": "VASP 6.6.1, with our DFT code for the band edges and the permittivity, and pydefect 0.10.1 for the correction", "known_error": "This sort of defect wasn't checked systematically, but donors' levels deeper than 0.1 eV were 0.4 eV from measured ones on average, and anion vacancies' 0.6 eV; any level at which the 4f shell of Nd gains or loses an electron is missing, and so is any charge that needs one; formation energies were 0.5 eV off for Schottky and Frenkel pairs, nearly all in halides, and a like calculation of neutral oxygen vacancies was 0.8 eV off."}, "notes": ["Charges from +1 to −3 were calculated, in a supercell of 48 atoms whose images lie 11.1 Å apart. There, at one mean-value k-point, away from Γ, VASP relaxed 22 defect structures with PBEsol, and then, with r²SCAN+rVV10, the best at each charge that the defect held. A relaxation stops, often at its first step in the second functional, once it is predicted to gain under 4 meV more in the first or 8 meV in the second, and that gain is counted. One that runs out of steps may have up to 50 meV left. The size correction (after Kumagai and Oba) uses a static permittivity of 10.1 to 10.2 by axis. Of three sites it is on the one that is lowest at a charge of +1, by 0.43 and 0.51 eV in PBEsol. Its other charges were started only there, and on another site its levels may differ.", "The 4f electrons of Nd are held in the core, so any band edge, level or trapping that they would bring is left out.", "The remaining notes are on the crystal's structure and ground state.", "The gap in r²SCAN+rVV10 is typically 20 to 30% too narrow, by our tests.", "With spin–orbit coupling a gap in r²SCAN+rVV10 is usually too narrow, so it needn't be nearer the real one than the gap without."], "caution": "Some of these results are doubtful; see the notes after them.", "structure": {"cell": {"a": 7.269, "b": 12.589, "c": 7.265, "beta": 109.43}, "sites": [["Zn", "4a", 0, 0.0751, 0], ["Zn", "4a", 0.0044, 0.2396, 0.5187], ["Zn", "4a", 0.0268, 0.4165, 0.0199], ["Te", "4a", 0.3847, 0.0846, 0.1374], ["Te", "4a", 0.3854, 0.253, 0.6371], ["Se", "4a", 0.3853, 0.42, 0.1382]], "relaxed_in": "r²SCAN+rVV10", "starting_structure": "a calculated one from the Alexandria database"}, "values": {"host_band_gap_eV": 2.23, "stable_charges": [1, -1], "further_charges_may_be_stable": true, "transition_levels": [{"charges": "+1/-1", "above_valence_band_eV": 2.18, "below_conduction_band_eV": 0.05}], "formation_energy_with_fermi_level_at_valence_band_top_eV": {"+1": 0.61, "0": 2.82, "-1": 4.96, "-2": 7.68}, "formation_energy_with_fermi_level_in_mid_gap_eV": 1.73, "growth_for_these_energies": {"favours_the_defect": "most", "chemical_potentials_from_elements_at_0_K_eV": {"Nd": -3.1, "Zn": -0.01}, "in_equilibrium_with": ["the phases into which the crystal would decompose, in its place", "solid ZnSe from the Materials Project", "solid Nd₂Se₃ (structure by analogy)", "solid NdZn₁₃ (structure by analogy)"]}}, "ground_state": {"method": "r²SCAN+rVV10", "program": "our DFT code", "energy_above_hull_meV_per_atom": 13, "magnetic_order": "none"}, "notes_on_the_results": {"notes": ["Aligned by the mean electrostatic potential, HSE06's valence-band top lies 0.27 eV below r²SCAN+rVV10's, and its conduction-band bottom 0.24 eV above r²SCAN+rVV10's, whose gap is 1.72 eV with the supercell's settings. These values leave out spin–orbit coupling, which narrows the ground state's gap by 0.21 eV. Unless it is said below, a deep level stays put while those edges move, so its depth changes by that edge's shift.", "The level (+1/−1) takes more than one electron at once, but there the charge 0 lies 0.03 eV higher, so near that a negative U isn't shown.", "At a charge of +1, it has 2 Se at 2.81 Å, 2 Te at 3.00 to 3.46 Å and 2 Zn at 3.33 to 3.39 Å, where Zn had 2 Se at 2.47 Å and 2 Te at 2.64 Å, and lies 1.3 Å off the site. At a charge of −1, it has 2 Se at 2.82 to 2.85 Å, 2 Zn at 2.85 to 3.44 Å and 2 Te at 3.09 to 3.31 Å, where Zn had 2 Se at 2.47 Å and 2 Te at 2.64 Å, and lies 0.9 Å off the site, and one Zn atom has moved 1.7 Å towards the defect's site.", "These energies put the crystal 13 meV per atom above its competing phases of other formulas, which is within the functional's error, so it is taken as level with them, which narrows the chemical potentials' range or fixes them.", "With the Fermi level at the valence-band top, the formation energy is 10.71 eV at a charge of −3. By these runs that charge is never stable, and in a larger cell the defect may not keep it.", "The level (+1/−1) lies so near the conduction-band bottom that the charge −1 may not be stable. This Nd has its usual valence at a charge of +1, so at −1 the last electrons may be trapped on the host's atoms beside it. Only the nearest neighbours are listed, so longer bonds may be left out."]}, "run_times": {"this_property": ["Our DFT code, r²SCAN single point, 2 runs (12 atoms): 22 s (5×5×5 k-mesh) and 29 s (36 k-points) on 4 vCPUs.", "Our DFT code, r²SCAN single point with band energies, 2 runs (12 atoms, 36 k-points): 11 s (bands at 83 k-points) and 11 s (bands at 19 k-points) on 16 vCPUs (AMD EPYC).", "Our DFT code, r²SCAN single point with band energies (12 atoms, 4×4×4 k-mesh, bands at 4 k-points): 25 s on 4 vCPUs (AMD EPYC).", "Our DFT code, HSE06 single point with band energies (12 atoms, 36 k-points, bands at 2 k-points): 2.5 min on 16 vCPUs (AMD EPYC).", "Our DFT code, r²SCAN DFPT Γ-point phonons, permittivity and Born charges with their ground state (12 atoms, 60 k-points, 5×5×5 k-mesh for the density and further k-points of its own for the field's response): 3.7 min on 16 vCPUs (AMD EPYC).", "pydefect, finite-size charge corrections, 26 runs: 1 to 3 s each on 4 vCPUs (AMD EPYC), summing to 56 s.", "Its runs, timed or not, include those on the perfect crystal, and any on an element, but not those behind its hull of competing phases."]}}